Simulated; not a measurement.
{"formula": "TiFeZn4", "space_group": "F-43m", "property": "orbital make-up of the electronic states", "method": {"name": "r²SCAN, with Löwdin's projections of the states", "program": "our DFT code", "known_error": "In our tests on 61 crystals, our DFT code and VASP agreed within 0.05 eV on a centre and 1 point on a share nine times in ten, but another choice of orbitals often changes a share by 10 to 60% of itself, and typically moves a centre by 0.1 eV, or by 0.3 for an early metal's d and 0.7 for a metal's p."}, "notes": ["Our DFT code projects the states on free atoms' orbitals, made orthogonal by Löwdin's method, and our own script averages over energy, so counts and shares are approximate.", "A shell's centre is the mean energy of the middle 80% of its filled states, over all its element's atoms, and its marks are the means around their 10% and 90% points. Its count includes its share of the bonds, so a formally empty shell has one too.", "In our tests against measurement (in arXiv:1505.05245 and arXiv:2007.11150), r²SCAN put the d states of Zn and Cd 1.6 to 3.2 eV too high.", "Energies are from the Fermi level, and states are counted down to −12 eV, or −17 for Ti 3d and Zn 3d. A shell may have gaps between its marks, so its centre is a mean and needn't be a level. Weight in a distant band can pull a mark far out, and the centre too.", "Densities of states are of both spins, and are converged to about 5%, except beside narrow peaks and in dips. Those at the Fermi level are averaged over about 0.1 eV, so beside a steep edge they take in its tail.", "The remaining notes are on the crystal's structure and ground state.", "r²SCAN puts the magnetic metals Cr, Fe and Co too low in energy beside many of their compounds, so one that has been made can seem unstable, most of all where that element is among its competing phases.", "r²SCAN can give a metal moments that are too large, or that the real one lacks, and can choose the wrong order."], "caution": "Some of these results are doubtful; see the notes after them.", "structure": {"cell": {"a": 6.945}, "sites": [["Ti", "4a", 0, 0, 0], ["Fe", "4c", 0.25, 0.25, 0.25], ["Zn", "16e", 0.6246, 0.6246, 0.6246]], "relaxed_in": "r²SCAN", "starting_structure": "a calculated one from the Alexandria database"}, "values": {"filled_shells": {"Ti 3d": {"electrons_per_atom": 3.2, "centre_eV": -1.65, "lower_mark_eV": -5.0, "upper_mark_eV": -0.4}, "Fe 3d": {"electrons_per_atom": 6.8, "centre_eV": -2.77, "lower_mark_eV": -4.0, "upper_mark_eV": -0.9}, "Zn 3d": {"electrons_per_atom": 10.0, "centre_eV": -8.03, "lower_mark_eV": -8.8, "upper_mark_eV": -7.4}}, "states_at_the_fermi_level_per_eV_per_atom": 0.38, "mean_states_per_eV_per_atom_in_ranges_from_the_fermi_level": {"−1.5 to 0 eV": 0.55, "−0.3 to 0 eV": 0.35, "0 to 0.3 eV": 0.37, "0 to 1.5 eV": 0.71}, "shares_at_the_fermi_level_percent": {"Ti 3d": 35, "Fe 3d": 20, "Zn 3d": 2, "the rest": 43}, "states_at_the_fermi_level_per_eV_per_atom_of_its_element": {"Ti 3d": 0.79, "Fe 3d": 0.46, "Zn 3d": 0.011}}, "ground_state": {"method": "r²SCAN", "program": "our DFT code", "energy_above_hull_meV_per_atom": 77, "magnetic_order": "ferrimagnetic"}, "notes_on_the_results": {"notes": ["Within 1.5 eV of the Fermi level the density of states, per eV and atom and averaged over about 0.1 eV, is highest (1.22) at +1.30 eV. Within 1.5 eV of the Fermi level it is lowest (0.28) at −0.65 eV.", "The rest of the states lies in shells that aren't named, such as most elements' outer s, or in no orbital, as between the atoms. At the Fermi level it is so large that the named shells are a poor description. Most metals' empty p shells aren't projected on, so their neighbours' counts and shares take in part of that weight."]}, "run_times": {"this_property": ["Our DFT code, r²SCAN single point with density of states (6 atoms, 9×9×9 k-mesh, 16×16×16 k-mesh for the density of states, spin-polarised): 60 s on 4 vCPUs (Intel Xeon)."]}}